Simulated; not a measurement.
{"formula": "Y2Ru3Ge", "space_group": "R-3m", "property": "orbital make-up of the electronic states", "method": {"name": "r²SCAN, with Löwdin's projections of the states", "program": "our DFT code", "known_error": "In our tests on 61 crystals, our DFT code and VASP agreed within 0.05 eV on a centre and 1 point on a share nine times in ten, but another choice of orbitals often changes a share by 10 to 60% of itself, and typically moves a centre by 0.1 eV, or by 0.3 for an early metal's d and 0.7 for a metal's p."}, "notes": ["Our DFT code projects the states on free atoms' orbitals, made orthogonal by Löwdin's method, and our own script averages over energy, so counts and shares are approximate.", "A shell's centre is the mean energy of the middle 80% of its filled states, over all its element's atoms, and its marks are the means around their 10% and 90% points. Its count includes its share of the bonds, so a formally empty shell has one too.", "Energies are from the Fermi level, and states are counted down to −12 eV, or −17 for Y 4d, Ge 4s and Ge 4p. A shell may have gaps between its marks, so its centre is a mean and needn't be a level. Weight in a distant band can pull a mark far out, and the centre too.", "Densities of states are of both spins, and are converged to about 5%, except beside narrow peaks and in dips. Those at the Fermi level are averaged over about 0.1 eV, so beside a steep edge they take in its tail.", "The rest of the states lies in shells that aren't named, such as most elements' outer s, or in no orbital, as between the atoms. Most metals' empty p shells aren't projected on, so their neighbours' counts and shares take in part of that weight.", "The d shell of Y is wide enough to take in part of the neighbours' states, so its weight in the filled states and at the Fermi level can be too high.", "The remaining notes are on the crystal's structure and ground state.", "r²SCAN can give a metal moments that are too large, or that the real one lacks, and can choose the wrong order."], "caution": "The crystal's structure or ground state is in some doubt; see the notes after the results.", "structure": {"cell": {"a": 5.437, "c": 12.531}, "sites": [["Y", "6c", 0, 0, 0.3752], ["Ru", "9d", 0.5, 0, 0.5], ["Ge", "3a", 0, 0, 0]], "relaxed_in": "r²SCAN", "starting_structure": "a calculated one from the Alexandria database"}, "values": {"filled_shells": {"Y 4d": {"electrons_per_atom": 2.1, "centre_eV": -2.44, "lower_mark_eV": -5.2, "upper_mark_eV": -0.5}, "Ru 4d": {"electrons_per_atom": 7.3, "centre_eV": -2.45, "lower_mark_eV": -4.3, "upper_mark_eV": -0.7}, "Ge 4s": {"electrons_per_atom": 1.3, "centre_eV": -9.69, "lower_mark_eV": -10.2, "upper_mark_eV": -6.1}, "Ge 4p": {"electrons_per_atom": 2.9, "centre_eV": -3.8, "lower_mark_eV": -5.3, "upper_mark_eV": -1.4}}, "states_at_the_fermi_level_per_eV_per_atom": 0.71, "mean_states_per_eV_per_atom_in_ranges_from_the_fermi_level": {"−1.5 to 0 eV": 0.88, "−0.3 to 0 eV": 0.61, "0 to 0.3 eV": 0.86, "0 to 1.5 eV": 0.72}, "shares_at_the_fermi_level_percent": {"Ru 4d": 59, "Y 4d": 22, "Ge 4p": 7, "Ge 4s": 1, "the rest": 11}, "states_at_the_fermi_level_per_eV_per_atom_of_its_element": {"Y 4d": 0.46, "Ru 4d": 0.84, "Ge 4s": 0.036, "Ge 4p": 0.29}}, "ground_state": {"method": "r²SCAN", "program": "our DFT code", "energy_above_hull_meV_per_atom": 85, "magnetic_order": "ferromagnetic", "kind_of_order_is_decided_in_this_method": false}, "notes_on_the_results": {"notes": ["Within 1.5 eV of the Fermi level the density of states, per eV and atom and averaged over about 0.1 eV, is highest (1.11) at the lower end of that range. Within 1.5 eV of the Fermi level it is lowest (0.46) at +1.40 eV.", "The remaining notes are on the crystal's structure and ground state.", "The magnetic order is undecided, since the lowest states are too close to rank with confidence.", "The ground state leaves out spin–orbit coupling, which is strong on Ru, and can change or remove the moments, and with them the order and any gap."]}, "run_times": {"this_property": ["Our DFT code, r²SCAN single point with density of states (6 atoms, 8×8×8 k-mesh, 15×15×15 k-mesh for the density of states, spin-polarised): 57 s on 16 vCPUs (Intel Xeon)."]}}